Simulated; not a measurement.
{"formula": "C15H10N2O2S", "space_group": "Cc", "property": "refractive index and optical absorption", "method": {"name": "r²SCAN+rVV10 by independent particles, moved to HSE06's gap, without excitons, local fields, phonons or spin–orbit coupling", "program": "dft", "known_error": "In our tests on three crystals of molecules or rare-gas atoms the refractive index was 6 to 9% too high, partly because their relaxed cells are denser than the measured ones."}, "notes": ["Local fields, which are strong in a molecule or a molecular ion, would lower the index most along its bonds, and can halve the birefringence, though they hardly changed a carbonate's.", "The onsets rest on HSE06's gap, which is too narrow in such crystals, and leave out excitons, which lower a real edge and so take back much of that error, or reverse it. In our two tests, that gap lay 0.3 and 0.4 eV above the measured edge of absorption.", "Coordinates of k are in the reciprocal axes of the conventional cell.", "The remaining notes are on the crystal's structure and ground state.", "In a crystal of molecules, the gap in r²SCAN+rVV10 was typically 35 to 45% narrower than by G₀W₀ in our tests."], "caution": "Some of these results are doubtful; see the notes after them.", "values": {"refractive_index_at_long_wavelengths": 1.82, "electronic_permittivity": 3.3, "refractive_index_at_589_nm": 1.87, "refractive_index_at_589_nm_by_polarisation": {"at 23° from a": 1.73, "along b": 1.84, "at 43° from c": 2.03}, "birefringence_at_long_wavelengths": 0.263, "birefringence_at_589_nm": 0.304, "abbe_number": 19, "onset_of_direct_absorption_at_1_per_μm_eV": 4.26, "onset_above_band_gap_eV": 0.47, "onset_of_direct_absorption_at_10_per_μm_eV": 4.73, "direct_absorption_at_589_nm_per_μm": 0, "efficiency_of_an_ideal_solar_cell_0.5_μm_thick_by_direct_absorption_percent": 0.1}, "structure": {"cell": {"a": 10.568, "b": 15.269, "c": 8.41, "beta": 109.67}, "sites": [["C", "4a", 0, -0.0027, 0], ["C", "4a", 0.016, 0.2913, 0.3681], ["C", "4a", 0.0451, 0.2818, 0.5413], ["C", "4a", 0.1817, 0.4092, 0.0791], ["C", "4a", 0.1938, 0.4998, 0.5971], ["C", "4a", 0.2074, 0.0797, 0.6001], ["C", "4a", 0.2707, 0.3535, 0.194], ["C", "4a", 0.2957, 0.4619, 0.7307], ["C", "4a", 0.3194, 0.1215, 0.8604], ["C", "4a", 0.3509, 0.1318, 0.0343], ["C", "4a", 0.3715, 0.3918, 0.3275], ["C", "4a", 0.3836, 0.482, 0.345], ["C", "4a", 0.403, 0.1601, 0.7792], ["C", "4a", 0.4636, 0.1802, 0.1231], ["C", "4a", 0.4786, 0.3513, 0.4684], ["H", "4a", 0.0777, 0.2609, 0.3038], ["H", "4a", 0.1014, 0.3817, 0.9744], ["H", "4a", 0.131, 0.0239, 0.3671], ["H", "4a", 0.1322, 0.2441, 0.6138], ["H", "4a", 0.1226, 0.458, 0.5056], ["H", "4a", 0.2609, 0.2831, 0.1798], ["H", "4a", 0.2861, 0.1035, 0.0968], ["H", "4a", 0.3052, 0.3913, 0.7448], ["H", "4a", 0.4721, 0.461, 0.0948], ["H", "4a", 0.4868, 0.191, 0.2571], ["O", "4a", 0.0464, 0.0838, 0.0736], ["O", "4a", 0.5099, 0.2754, 0.498], ["N", "4a", 0.1057, 0.0475, 0.4661], ["N", "4a", 0.21, 0.0757, 0.756], ["S", "4a", 0.3381, 0.1373, 0.5633]], "relaxed_in": "r²SCAN+rVV10", "starting_structure": "a measured one from the Crystallography Open Database"}, "ground_state": {"method": "r²SCAN+rVV10", "program": "dft", "energy_above_hull_meV_per_atom": 220, "magnetic_order": "none"}, "notes_on_the_results": {"notes": ["Every transition is moved up by 0.78 eV, which makes the least direct gap 3.84 eV, as in HSE06. The band gap in HSE06 is 3.80 eV, and without phonons nothing is absorbed between the two.", "The transition across r²SCAN+rVV10's least direct gap, at a point near k = (0, 0.5, 0), is weak: its Kane energy 2|p|²/m is 0.02 eV, as a mean over polarisations. The first transition at that point whose mean Kane energy is 1 eV or more lies 0.96 eV higher.", "Direct absorption that is under 1 per μm, but can still matter in a thick piece, begins at the least direct gap of 3.84 eV.", "Some polarisation reaches 1 per μm at 3.84 eV, but from 4.05 to 4.25 eV none does, and only at 4.28 eV do they all. The first polarisation lies at 48° from c and the last at 23° from c, 71° apart. In between, the strongest absorption falls back to 0.00 per μm, at 4.16 eV.", "Up to 11 eV, the mean ε₂, smoothed by 0.1 eV, has 5 peaks, of which the lowest in energy and the most prominent are 5.9 at 5.0 eV, 5.9 at 5.3 eV, 1.6 at 7.5 eV and 2.0 at 8.4 eV.", "A weaker band lies below the main absorption, and the onset at 1 per μm may be either's.", "The remaining notes are on the crystal's structure and ground state.", "Its volume ends 6% smaller than in the measured structure from which it began. The calculation leaves out thermal and zero-point expansion."]}, "run_times": {"this_property": ["HSE06 single point with band energies (60 atoms, 12 k-points, bands at 4 k-points): 42 s on 16 vCPUs (AMD EPYC).", "r²SCAN+rVV10 single point with independent-particle optics (60 atoms, 30 k-points, 249 bands, k·p interpolation between the k-points): 84 s on 16 vCPUs (Intel Xeon).", "r²SCAN+rVV10 single point with independent-particle optics (60 atoms, 30 k-points, 1 k-point for the optics, 86 empty bands): 38 s on 16 vCPUs (AMD EPYC).", "Together these used 44 vCPU-minutes."]}}